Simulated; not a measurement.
{"material": "amorphous Al₂O₃", "defect": "Ba in place of Al", "method": "These results are calculated by density functional theory, in the hybrid HSE06 unless a key names another functional. The film is modelled by 6 periodic cells, with no surface, which were chosen from 8 for a low energy and a wide gap. First the learned potential PET-MAD-S 1.6 quenched them from the melt at about 60 K/ps, with springs to keep hot anions from pairing. r²SCAN then aged each by keeping whichever of over 100 local disturbances lowered it, and r²SCAN+rVV10 relaxed it to zero stress. Plain r²SCAN then relaxed its atoms once more. Each site is a random Al atom of a cell. The film only relaxes about the defect, and isn't melted or annealed with it, so an impurity that was there during growth may be bonded otherwise. Our plane-wave PAW DFT code relaxed each charge at fixed volume and spin, first in r²SCAN (500 eV) from distorted starts and from the neighbouring charges' structures, and then in HSE06 (450 eV) from the best of those, at the k-point (¼, ¼, ¼), with Γ too for the band edges. Spin–orbit coupling and zero-point motion are left out. Charged cells have Kumagai and Oba's correction, and vertical levels that of Gake et al., both in our own code, with the film's dielectric constants from perturbation theory in r²SCAN, at Γ in one to three of its cells.", "known_error": "In our tests, mostly on vacancies, H and main-group guests in oxides and nitrides, a site's thermodynamic level in HSE06 moved by 0.05 eV in VASP at the same structures (root mean square), by 0.2 in a cell four times as large, and by 0.2 with 60% more starts, which moved a mean of six sites by 0.1. Most hardly moved, and a few by 1 eV or more. Those starts moved HSE06's vertical levels by 0.4 eV, and formation energies in both HSE06 and r²SCAN by 0.2, apart from two sites in Si₃N₄. Where we compared them, HSE06's gaps of such cells lay from about 1.5 eV under measured ones (SiO₂ and AlN) to about 1 over (Nb₂O₅), so whether a level near an edge is in a real film's gap isn't settled.", "check_against_measurements": "In HSE06, eleven vertical levels in amorphous oxides were 0.9 eV from measured absorption, photoemission and detrapping energies (root mean square), which misses our bar of 0.6, though an absorption also has the attraction that these leave out. The error in a change was 1.2 eV, against 2.1 for predicting none. HSE06's thermodynamic levels in two silicate glasses failed against redox potentials in melts: under 80% of pairs were in order, and changes were worse than predicting none. A melt compensates each charge and these cells don't, and the errors follow the defect's charge, by about 1 eV for each unit.", "definitions": "A level is the Fermi level at which two relaxed charges are equal in energy, whatever barrier lies between them. A vertical level keeps the atoms of its first charge, and has no attraction between electron and hole. Each method's edges are its own highest filled and lowest empty levels of the same cell with nothing added. They can be tail states, and they and the film's own traps can lie on the miscoordinated atoms that a fast quench leaves. U is the level at which a charge gains an electron less that at which it loses one. It is given only at sites where every carrier is on or beside the defect, and the spin on the Ba changes in both steps with no bond between anions made or broken, so its mean needn't be the difference of the mean levels. A carrier counts as spread if under about half of it lies in a sphere of 15 atoms' volume. So small a cell can't hold a shallow, hydrogen-like state. A state with no unpaired electron is spin-restricted. Each method has its own state of each charge, which is the lowest that it found, except that one with a spread carrier has to be 0.7 eV lower to count, and one with a carrier trapped elsewhere 0.5 eV. Charges that weren't tried can be lower, as the film itself can trap further carriers. A bond is any contact within 0.45 Å of the covalent radii's sum that no third atom bridges at over 80°. Formation energies have the Fermi level at the method's own valence edge, and exchange atoms with bcc Ba and fcc Al. They leave out what the glass itself gained, where undoing the defect shows a gain. If the Ba held all the change, its formal valence would be the charge plus 3. An atom's spin or share is that in its Voronoi cell.", "charges_tried": ["0", "−1"], "site": "4 of 6", "place_angstrom": [0.93, 5.05, 7.98], "bonds_of_the_Al_that_was_there_in_r2scan": "O at 1.75, O at 1.75, O at 1.76, O at 1.78 Å", "the_host_cells_atoms_by_number_of_bonds_in_r2scan": {"Al": {"4": 21, "5": 19, "6": 4}, "O": {"2": 3, "3": 55, "4": 8}}, "structure_before_relaxing_made_from_the_r2scan_host": {"lattice_angstrom": [[10.424, -0.027, -0.093], [-0.027, 10.313, 0.183], [-0.093, 0.183, 10.787]], "positions_angstrom": {"Al1": [9.85, 7.89, 7.23], "Al2": [8.38, 10.27, 3.46], "Al3": [8.18, 6.14, 5.24], "Al4": [5.69, 5.9, 3.45], "Al5": [1.79, 2.8, 6.66], "Al6": [2.08, 7.62, 9.2], "Al7": [0.08, 8.21, 1.06], "Al8": [9.79, 3.28, 1.02], "Al9": [8.71, 2.98, 4.95], "Al10": [10.12, 2.55, 9.22], "Al11": [8.47, 6.77, 2.45], "Al12": [10.08, 0.54, 0.66], "Al13": [3.24, 4.98, 10.33], "Al14": [7.33, 9.26, 1.21], "Al15": [2.07, 2.69, 1.3], "Al16": [3.7, 8.1, 3.71], "Al17": [0.57, 10.31, 8.27], "Al18": [4.55, 8.71, 7.82], "Al19": [1.11, 3.77, 4.0], "Al20": [7.0, 4.53, 1.14], "Al21": [7.27, 2.22, 7.83], "Al22": [0.56, 6.94, 4.16], "Al23": [3.09, 0.66, 7.78], "Al24": [1.94, 8.87, 6.0], "Al25": [5.42, 0.74, 9.89], "Al26": [2.8, 9.81, 0.2], "Al27": [8.32, 0.25, 6.35], "Al28": [4.83, 7.76, 10.85], "Al29": [5.78, 5.76, 9.36], "Al30": [1.36, 9.85, 2.83], "Al31": [8.49, 5.01, 8.98], "Al32": [4.83, 2.98, 2.82], "Al33": [5.96, 4.3, 5.68], "Al34": [7.58, 2.14, 2.01], "Al35": [8.29, 9.9, 9.42], "Al36": [4.92, 10.07, 2.38], "Al37": [0.58, 5.84, 0.12], "Al38": [6.44, 8.54, 5.09], "Al39": [7.16, 7.53, 7.83], "Al40": [3.32, 6.19, 6.44], "Al41": [2.79, 5.4, 2.52], "Al42": [4.75, 3.17, 8.2], "Al43": [2.83, 1.24, 3.98], "O44": [5.56, 4.17, 3.92], "O45": [1.97, 10.01, 4.57], "O46": [4.52, 1.31, 3.33], "O47": [7.72, 4.46, 5.35], "O48": [6.88, 5.97, 2.14], "O49": [10.33, 3.52, 5.09], "O50": [4.58, 10.24, 8.76], "O51": [5.96, 8.41, 6.79], "O52": [3.22, 9.2, 2.4], "O53": [8.24, 1.85, 3.64], "O54": [3.39, 2.39, 7.51], "O55": [9.81, 0.73, 9.14], "O56": [4.82, 5.53, 5.99], "O57": [9.09, 9.28, 0.43], "O58": [5.7, 8.5, 1.32], "O59": [8.51, 8.28, 8.72], "O60": [3.24, 8.37, 10.4], "O61": [0.69, 3.5, 2.28], "O62": [7.19, 5.14, 10.3], "O63": [3.4, 7.29, 7.88], "O64": [0.7, 7.7, 10.39], "O65": [2.95, 3.34, 10.73], "O66": [8.33, 1.98, 6.3], "O67": [3.35, 9.64, 6.79], "O68": [8.52, 3.22, 8.68], "O69": [0.81, 8.07, 2.81], "O70": [9.85, 5.92, 7.98], "O71": [3.28, 3.71, 2.51], "O72": [7.43, 0.41, 7.87], "O73": [9.67, 6.57, 1.18], "O74": [8.33, 7.39, 6.39], "O75": [7.07, 5.76, 8.03], "O76": [0.75, 3.31, 8.11], "O77": [4.43, 4.73, 8.86], "O78": [4.77, 5.8, 0.14], "O79": [2.07, 4.93, 6.65], "O80": [6.86, 10.19, 10.44], "O81": [9.73, 9.74, 6.96], "O82": [2.08, 0.24, 9.22], "O83": [9.32, 6.28, 3.92], "O84": [8.41, 3.87, 1.92], "O85": [2.13, 5.55, 0.95], "O86": [8.74, 1.76, 0.73], "O87": [8.11, 8.49, 2.66], "O88": [1.13, 9.77, 0.95], "O89": [5.97, 3.09, 6.9], "O90": [7.7, 9.79, 5.05], "O91": [1.84, 5.76, 9.33], "O92": [1.09, 8.53, 7.98], "O93": [2.3, 2.68, 4.87], "O94": [6.9, 0.36, 2.12], "O95": [0.58, 2.12, 0.19], "O96": [2.08, 1.26, 2.37], "O97": [9.89, 4.59, 10.34], "O98": [0.5, 7.74, 5.73], "O99": [5.18, 9.02, 3.98], "O100": [2.96, 7.53, 5.2], "O101": [1.43, 1.04, 6.93], "O102": [5.89, 2.27, 9.2], "O103": [5.72, 7.63, 9.23], "O104": [1.58, 5.5, 3.81], "O105": [10.02, 0.15, 2.51], "O106": [4.37, 0.39, 0.47], "O107": [6.69, 6.85, 4.54], "O108": [6.06, 3.04, 1.57], "O109": [4.11, 6.49, 2.99], "Ba110": [0.93, 5.05, 7.98]}}, "gap_in_hse06_ev": 5.44, "gap_in_r2scan_ev": 4.34, "levels": [{"charges": "0/−1", "above_valence_edge_in_hse06_ev": 1.03, "below_conduction_edge_in_hse06_ev": 4.41, "above_valence_edge_in_r2scan_ev": 0.28, "notes_on_hse06": ["Here the spin changes on the atoms beside the Ba, and hardly on the Ba itself."]}], "vertical_levels": [{"from_charge": "0", "to_charge": "−1", "above_valence_edge_in_hse06_ev": 2.84, "below_conduction_edge_in_hse06_ev": 2.6}], "states_in_hse06": [{"charge": "0", "unpaired_electrons": 1, "carriers": "on or beside the defect", "lowest_of_the_charges_tried_at_fermi_levels": "below 1.03 eV", "formation_energy_in_r2scan_ev": 3.95, "bonds_of_the_added_Ba": "O at 2.45, O at 2.62, O at 2.62, O at 2.66, O at 2.67, O at 2.79, O at 3.15, O at 3.26 Å", "atoms_with_most_spin": [{"atom": "O70", "spin": 0.72, "from_the_added_atom_angstrom": 2.6, "bonds": "Al at 1.76, Al at 1.94, Ba at 2.62 Å"}, {"atom": "O97", "spin": 0.19, "from_the_added_atom_angstrom": 3.5, "bonds": "Al at 1.85, Al at 1.93, Al at 1.95, Al at 2.12 Å"}], "other_minima": [{"uncorrected_energy_over_this_in_hse06_ev": 0.68, "unpaired_electrons": 1}], "unpaired_electrons_tried_in_either_method": [1], "starts": {"HSE06": 3, "r²SCAN": 9}, "largest_force_ev_per_angstrom": 0.015, "relaxed_positions_of_atoms_that_moved_over_0.15_angstrom": {"Al1": [9.89, 8.36, 7.03], "Al4": [5.55, 5.99, 3.75], "Al5": [2.13, 2.74, 6.65], "Al8": [9.79, 3.21, 1.21], "Al10": [10.1, 2.7, 9.41], "Al13": [3.05, 5.0, 10.32], "Al16": [3.52, 8.22, 3.8], "Al17": [0.6, 11.09, 8.19], "Al18": [4.67, 8.55, 7.93], "Al20": [6.9, 4.51, 1.43], "Al23": [3.23, 0.47, 7.7], "Al26": [2.76, 9.85, 0.04], "Al27": [8.3, 0.42, 6.33], "Al29": [5.6, 5.81, 9.49], "Al31": [8.12, 4.88, 9.35], "Al37": [0.48, 5.87, -0.1], "Al38": [6.35, 8.65, 5.15], "Al39": [7.31, 7.45, 7.92], "O45": [2.23, 9.8, 4.46], "O48": [6.8, 5.97, 2.35], "O51": [6.13, 8.35, 6.88], "O54": [3.56, 2.22, 7.57], "O55": [9.77, 0.87, 9.27], "O56": [4.96, 5.72, 5.69], "O59": [8.61, 8.49, 8.53], "O60": [3.23, 8.44, 10.24], "O62": [6.88, 5.04, 10.54], "O63": [3.55, 7.1, 7.91], "O66": [8.2, 2.14, 6.22], "O67": [3.52, 9.42, 6.8], "O69": [0.88, 8.06, 2.68], "O70": [9.41, 6.08, 9.26], "O74": [8.65, 7.06, 6.61], "O75": [6.97, 5.73, 8.22], "O76": [0.72, 2.67, 8.03], "O78": [4.55, 5.9, 0.15], "O79": [2.45, 4.58, 6.54], "O81": [9.85, 10.15, 6.97], "O82": [2.06, 0.3, 9.06], "O85": [1.95, 5.51, 0.95], "O89": [5.94, 3.24, 6.99], "O92": [1.15, 8.21, 7.71], "O97": [9.87, 4.35, 10.42], "O98": [0.32, 8.12, 5.47], "O100": [2.81, 7.4, 5.26], "O101": [1.77, 0.86, 6.63], "O107": [6.77, 7.05, 4.58], "Ba110": [0.16, 5.15, 7.23]}}, {"charge": "−1", "unpaired_electrons": 0, "lowest_of_the_charges_tried_at_fermi_levels": "above 1.03 eV", "formation_energy_in_r2scan_ev": 4.23, "correction_included_in_hse06_ev": -0.14, "bonds_of_the_added_Ba": "O at 2.46, O at 2.49, O at 2.63, O at 2.67, O at 2.69, O at 2.79, O at 3.15 Å", "unpaired_electrons_tried_in_either_method": [0], "starts": {"HSE06": 1, "r²SCAN": 7}, "largest_force_ev_per_angstrom": 0.037, "relaxed_positions_of_atoms_that_moved_over_0.15_angstrom": {"Al1": [9.89, 8.38, 7.05], "Al3": [8.18, 6.25, 5.13], "Al4": [5.54, 5.97, 3.74], "Al5": [2.14, 2.76, 6.67], "Al8": [9.79, 3.19, 1.23], "Al9": [8.67, 3.04, 4.81], "Al10": [10.1, 2.72, 9.44], "Al13": [3.02, 5.0, 10.32], "Al16": [3.53, 8.2, 3.8], "Al17": [0.61, 11.11, 8.18], "Al18": [4.69, 8.54, 7.94], "Al20": [6.92, 4.5, 1.41], "Al23": [3.24, 0.47, 7.7], "Al26": [2.75, 9.84, 0.03], "Al27": [8.3, 0.43, 6.34], "Al29": [5.63, 5.8, 9.49], "Al31": [8.25, 4.95, 9.36], "Al35": [8.33, 10.05, 9.41], "Al37": [0.35, 5.85, -0.28], "Al38": [6.35, 8.64, 5.17], "Al39": [7.4, 7.41, 7.92], "Al40": [3.42, 6.07, 6.43], "Al41": [2.69, 5.49, 2.43], "O45": [2.23, 9.8, 4.47], "O48": [6.78, 5.95, 2.34], "O51": [6.15, 8.32, 6.9], "O54": [3.57, 2.22, 7.58], "O55": [9.77, 0.89, 9.27], "O56": [4.97, 5.72, 5.68], "O59": [8.58, 8.6, 8.46], "O60": [3.23, 8.43, 10.25], "O61": [0.71, 3.41, 2.41], "O62": [6.94, 5.06, 10.53], "O63": [3.55, 7.11, 7.9], "O66": [8.19, 2.15, 6.21], "O67": [3.54, 9.42, 6.8], "O69": [0.87, 8.04, 2.66], "O70": [9.44, 6.15, 9.05], "O72": [7.46, 0.58, 7.86], "O73": [9.52, 6.61, 1.06], "O74": [8.65, 7.1, 6.55], "O75": [6.95, 5.72, 8.21], "O76": [0.73, 2.69, 8.04], "O78": [4.55, 5.88, 0.17], "O79": [2.47, 4.58, 6.53], "O81": [9.87, 10.19, 6.93], "O82": [2.06, 0.3, 9.06], "O84": [8.37, 3.81, 2.09], "O85": [1.91, 5.5, 0.9], "O89": [5.94, 3.25, 6.99], "O92": [1.16, 8.25, 7.71], "O95": [0.63, 2.06, 0.32], "O97": [9.82, 4.3, 10.5], "O98": [0.34, 8.1, 5.47], "O100": [2.83, 7.4, 5.27], "O101": [1.78, 0.88, 6.63], "O107": [6.75, 7.04, 4.55], "Ba110": [0.14, 5.18, 7.2]}}]}